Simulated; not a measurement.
{"material": "amorphous La₉₅Zr₅ oxide", "family": "amorphous high-κ oxides", "design": {"base": "La", "second": "Zr", "second_percent": 5, "third": null, "third_percent": 0, "fourth": null, "fourth_percent": 0, "nitrogen": 0}, "nominal_atomic_percent": {"La": 37.62, "O": 60.4, "Zr": 1.98}, "method": "One cell of this glass, which learned potentials quenched from the melt and DFT then relaxed. One cell's values scatter about the glass's. Springs kept the hot anions from pairing. So fast a quench leaves more disorder than a real glass has, and the composition may really crystallise or unmix. VASP then calculated the cells in r²SCAN+rVV10 at one k-point, without spin. A cell counts as relaxed if no force is over 0.15 eV/Å. A learned potential proposes how the ions follow a strain or a field, and directions in which it slides are pinned. That can leave one cell's modulus a fifth too high. The moduli are Voigt's averages, an upper bound. Neighbours are counted within 1.32 times the cation's usual distance to its three nearest anions, and their means are over the cations. The mean bond length averages each kind of bond's median. The formation energy is from the elements' crystals and molecules, whose runs had their own cutoff and k-meshes, with no correction. The electrons' responses are plain r²SCAN's. The spectrum is of independent electrons on a finer mesh, with the empty bands raised by HSE06's shift. Tauc's line is fitted where α is 30,000 to 200,000 per cm, and no gap is given where it ends well below the cells' lowest transitions. The index is at 633 nm, from ε∞ in a finite field, with that spectrum's dispersion.", "check_against_measurements": {"summary": "Against measurements on dense films and bulk glasses of oxides and oxynitrides, this method's mean error, and its root-mean-square error in a change, were: density 1% low and 5% (45 cases); Young's modulus 18% low and 21% (29 cases); index 1% high and 3% (34 cases); dielectric constant κ 3% low and 37% (76 cases); Tauc gap 13% low and 23% (31 cases, and 1 with no value). Over amorphous materials of all sorts, they were 1% high and 2% for 50 bond lengths, and 1% high and 13% for 53 coordination numbers. No formation energy or thermal conductivity was compared.", "properties": {"density": {"bar": "met", "least_change_taken_as_resolved": "12%"}, "Young's modulus": {"bar": "missed, with an error in a change of 21% (23% among films), against a bar of 11% and 64% for predicting no change", "least_change_taken_as_resolved": "26%"}, "refractive index": {"bar": "missed, with an error in a change of 4.1% among films, against a bar of 3.5% and 19% for predicting no change", "least_change_taken_as_resolved": "7%"}, "dielectric constant κ": {"bar": "missed, with an error in a change of 37% (45% among films), against a bar of 15% and 90% for predicting no change", "least_change_taken_as_resolved": "57%"}, "Tauc gap": {"bar": "missed, with an error in a change of 23%, against a bar of 9% and 39% for predicting no change", "least_change_taken_as_resolved": "26%"}, "mean bond length": {"bar": "missed, with an error in a change of 2.7% among films, against a bar of 2% and 22% for predicting no change", "least_change_taken_as_resolved": "4%"}, "mean coordination number": {"bar": "missed, with an error in a change of 13% (15% among films), against a bar of 10% and 69% for predicting no change", "least_change_taken_as_resolved": "17%"}}}, "known_limit": "In the comparison with measurements, five of nine films with much La or Zr had a calculated κ of 1.6 to 1.8 times the measured one, though two of LaLuO₃ had a third too little. So a rise in κ that comes from adding either may not be real.", "atoms_in_the_cell": {"La": 38, "O": 61, "Zr": 2}, "density_g_per_cm3": 6.22, "youngs_modulus_gpa": 76.115, "mean_coordination": 6.575, "mean_bond_length_angstrom": 2.445, "formation_energy_ev_per_atom": -3.634, "static_dielectric_constant": 29.095, "refractive_index": 2.098, "tauc_gap_ev": 4.752, "bulk_modulus_gpa": 71.599, "shear_modulus_gpa": 28.77, "electronic_dielectric_constant": 4.256, "hse06_gap_between_levels_at_gamma_ev": 4.577, "failures": [], "structure_from_the_learned_potential": {"cubic_cell_side_angstrom": 11.974, "positions_angstrom": {"La": [[2.944, 11.021, 9.806], [6.184, 0.194, 7.714], [7.718, 2.25, 4.978], [2.15, 5.17, 9.468], [11.218, 7.828, 8.235], [11.703, 9.101, 1.373], [7.072, 5.917, 3.021], [11.108, 7.215, 4.451], [0.29, 1.476, 4.688], [9.666, 9.866, 10.82], [5.993, 0.122, 2.332], [10.56, 4.206, 8.641], [6.119, 3.192, 9.197], [1.81, 9.977, 6.335], [2.527, 1.979, 8.31], [3.827, 0.922, 5.248], [1.531, 5.301, 2.174], [7.951, 6.182, 6.377], [10.198, 3.804, 2.8], [7.786, 6.623, 11.025], [4.697, 8.948, 1.372], [6.144, 10.934, 10.889], [7.686, 3.096, 0.589], [3.888, 1.806, 11.773], [6.102, 9.698, 5.109], [2.094, 8.13, 11.045], [2.374, 11.486, 2.27], [3.747, 7.133, 4.277], [4.53, 5.523, 0.105], [8.241, 8.871, 2.363], [9.884, 10.356, 5.486], [4.421, 7.993, 8.176], [1.194, 4.808, 5.913], [9.73, 0.504, 8.291], [4.652, 4.367, 6.258], [11.032, 5.963, 11.825], [11.741, 1.822, 11.861], [9.687, 0.253, 2.377]], "O": [[6.271, 7.046, 0.733], [7.524, 8.87, 10.249], [7.961, 11.522, 9.491], [8.032, 10.784, 3.652], [9.982, 1.771, 4.148], [3.221, 3.772, 1.204], [9.919, 9.865, 8.416], [9.418, 8.055, 0.361], [3.851, 6.663, 10.048], [7.611, 1.728, 2.664], [4.744, 2.232, 7.369], [6.21, 1.393, 0.055], [5.855, 4.22, 1.909], [2.832, 11.765, 7.479], [10.603, 11.151, 0.459], [1.89, 11.623, 4.615], [3.778, 3.464, 9.899], [11.851, 5.91, 9.507], [3.84, 1.46, 2.768], [1.65, 6.019, 11.762], [7.898, 10.576, 6.695], [3.566, 6.883, 1.931], [8.701, 7.514, 4.437], [5.752, 5.963, 5.005], [0.207, 3.981, 3.962], [11.725, 8.559, 10.839], [5.4, 2.843, 4.591], [6.489, 4.793, 7.696], [8.89, 7.344, 8.304], [10.966, 5.881, 6.587], [3.017, 5.828, 7.224], [7.99, 1.859, 7.509], [6.081, 8.235, 3.269], [11.134, 0.097, 6.325], [6.635, 8.047, 6.953], [5.702, 10.018, 8.46], [10.575, 9.553, 3.301], [4.412, 10.493, 3.248], [11.828, 3.99, 0.879], [1.87, 1.021, 10.655], [0.264, 0.797, 2.367], [11.629, 8.849, 6.101], [5.945, 0.114, 5.358], [8.38, 4.425, 4.502], [4.084, 11.59, 0.567], [3.845, 8.861, 5.958], [11.628, 6.83, 2.102], [4.694, 0.59, 9.702], [3.259, 4.687, 4.064], [9.782, 2.107, 1.015], [0.848, 3.674, 8.124], [1.451, 6.769, 4.462], [6.43, 4.564, 10.993], [2.213, 2.533, 5.925], [10.716, 2.03, 9.713], [8.754, 5.141, 1.468], [2.145, 9.005, 8.612], [6.853, 10.284, 1.053], [9.401, 4.905, 10.48], [1.999, 9.435, 1.111], [4.192, 9.36, 10.866]], "Zr": [[7.779, 9.191, 8.24], [4.338, 3.43, 2.939]]}}, "structure_relaxed_by_dft": {"cubic_cell_side_angstrom": 11.978, "positions_angstrom": {"La": [[2.87, 11.028, 9.804], [6.229, 0.208, 7.714], [7.725, 2.227, 4.993], [2.172, 5.217, 9.444], [11.235, 7.859, 8.248], [11.729, 9.125, 1.381], [7.066, 5.922, 3.006], [11.096, 7.212, 4.461], [0.306, 1.442, 4.68], [9.617, 9.859, 10.851], [6.012, 0.102, 2.346], [10.572, 4.222, 8.666], [6.131, 3.186, 9.215], [1.752, 9.984, 6.321], [2.523, 1.987, 8.307], [3.83, 0.901, 5.25], [1.526, 5.31, 2.177], [7.97, 6.177, 6.376], [10.187, 3.784, 2.822], [7.741, 6.625, 10.992], [4.72, 8.934, 1.368], [6.128, 10.954, 10.879], [7.683, 3.119, 0.584], [3.9, 1.802, 11.777], [6.117, 9.679, 5.117], [2.08, 8.13, 11.036], [2.386, 11.503, 2.237], [3.736, 7.143, 4.32], [4.507, 5.512, 0.109], [8.265, 8.877, 2.352], [9.9, 10.415, 5.454], [4.415, 8.062, 8.199], [1.203, 4.805, 5.919], [9.789, 0.494, 8.314], [4.696, 4.364, 6.255], [10.995, 5.988, 11.846], [11.773, 1.852, 11.9], [9.666, 0.244, 2.356]], "O": [[6.262, 7.043, 0.72], [7.476, 8.864, 10.231], [7.966, 11.55, 9.491], [7.996, 10.793, 3.651], [9.975, 1.678, 4.201], [3.203, 3.759, 1.215], [9.933, 9.879, 8.477], [9.389, 8.015, 0.336], [3.897, 6.685, 10.053], [7.609, 1.74, 2.66], [4.758, 2.221, 7.384], [6.228, 1.439, 11.952], [5.839, 4.215, 1.912], [2.763, 11.76, 7.478], [10.584, 11.103, 0.496], [1.883, 11.602, 4.572], [3.757, 3.477, 9.91], [11.86, 5.933, 9.534], [3.834, 1.445, 2.749], [1.691, 6.029, 11.778], [7.937, 10.56, 6.68], [3.583, 6.902, 1.952], [8.695, 7.52, 4.443], [5.772, 5.982, 5.016], [0.184, 3.997, 3.977], [11.719, 8.584, 10.889], [5.378, 2.814, 4.591], [6.556, 4.734, 7.675], [8.905, 7.36, 8.313], [10.966, 5.876, 6.595], [3.04, 5.811, 7.202], [8.057, 1.821, 7.465], [6.108, 8.252, 3.244], [11.234, 0.064, 6.374], [6.626, 8.031, 6.982], [5.743, 10.042, 8.418], [10.568, 9.586, 3.295], [4.418, 10.474, 3.25], [11.82, 4.023, 0.904], [1.862, 1.012, 10.756], [0.273, 0.81, 2.337], [11.581, 8.861, 6.093], [5.952, 0.101, 5.372], [8.398, 4.412, 4.512], [4.165, 11.562, 0.588], [3.829, 8.894, 5.965], [11.616, 6.852, 2.113], [4.63, 0.566, 9.699], [3.256, 4.687, 4.071], [9.773, 2.109, 1.021], [0.875, 3.697, 8.135], [1.447, 6.799, 4.486], [6.411, 4.568, 10.991], [2.216, 2.521, 5.918], [10.763, 2.03, 9.721], [8.758, 5.143, 1.502], [2.038, 8.962, 8.591], [6.936, 10.316, 1.02], [9.38, 4.903, 10.493], [2.022, 9.47, 1.06], [4.163, 9.396, 10.762]], "Zr": [[7.792, 9.188, 8.233], [4.322, 3.419, 2.94]]}}, "run_times": ["melt and quench on the learned potential PET-MAD-S 1.6 (with VASP's single points, to correct its pressure), 6 runs (101 atoms): 15,364 to 27,440 s each on 4 vCPUs (AMD EPYC).", "r²SCAN+rVV10 relaxation in VASP, 6 runs (101 atoms): 1,217 to 2,106 s each on 16 vCPUs (AMD EPYC, Intel Xeon).", "r²SCAN response to a field in VASP, 4 runs (101 atoms): 2,104 to 6,891 s each on 16 vCPUs (AMD EPYC, Intel Xeon).", "r²SCAN+rVV10 force constants in VASP, 4 runs (101 atoms): 1,582 to 2,297 s each on 16 vCPUs (AMD EPYC, Intel Xeon).", "r²SCAN+rVV10 elastic constants in VASP, 6 runs (101 atoms): 2,239 to 5,949 s each on 16 vCPUs (AMD EPYC, Intel Xeon).", "HSE06 levels in VASP, 4 runs (101 atoms): 410 to 582 s each on 16 vCPUs (Intel Xeon).", "r²SCAN optical spectrum in VASP, 4 runs (101 atoms): 1,378 to 2,998 s each on 16 vCPUs (AMD EPYC, Intel Xeon)."]}